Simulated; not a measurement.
{"film": "amorphous In–Ga–Zn oxide (In:Ga:Zn = 3:2:1)", "defect": "two H in an oxygen vacancy", "method": "Plane-wave PAW DFT in VASP 6.6.1, with the potentials In_d, Ga_d_GW, Zn, O and H, at 450 eV, in a periodic amorphous cell of about 72 metal atoms, made self-consistent at the one k-point (¼, ¼, ¼). Each run begins with a rough one in PBEsol, which in a charged cell gives a BRMIX warning, as it starts from neutral atoms. Every run is a single point at a structure that r²SCAN relaxed in our DFT code, in a cell that a learned potential had quenched. A defect's structure is a minimum from a search about one site. It needn't be the lowest there, nor its charge the stable one. The cell has one defect for about 100 O, and a uniform background cancels any charge. Its O are matched to the perfect film's by the least movement, which also names any vacant site, and a distance from the defect is from the nearest of that site and its H. r²SCAN and LAK are meta-GGAs, and HSE06 is a screened hybrid. A shift is a core electron's binding energy, as XPS sees it, less its element's mean in the perfect cell. An initial-state shift has no hole, and is that of the depth of r²SCAN's 1s level, for the metals too. A shift with the hole comes from the cost in total energy of taking an electron from one atom's O 1s, In 3d, Ga 2p or Zn 2p shell and out of the cell, while the valence electrons relax, without spin, and the atoms and the other core electrons are held. That cost less the 1s level's depth is set against its mean over eight O, or two atoms of that metal, drawn at random from the perfect cell, and the difference is added to the initial-state shift. A defect's cell is aligned with the perfect one on the levels of the half of the atoms that lie furthest from the defect. The atoms described are any hydroxyl's O, the nearest metal to any H on metal and, where electrons are trapped, the nearby metal or pair of metals whose spheres gain most s electrons in r²SCAN. Beside an H, those must also match the metals that hold the electrons in our DFT code. If that leaves no O or no metal, the most changed one is added, which is that within 4 Å whose 1s level the defect moves most, up or down. In, Ga and Zn count as bonded to O within 2.65, 2.35 and 2.5 Å, and to H within 2.45, 2.2 and 2.25, and H to O within 1.3.", "film's_making": "The film is modelled by 8 cubic, periodic and stoichiometric cells of 174 atoms, with no surface and no hydrogen of their own. A learned potential cooled each from a melt, at 10 K/ps from 1,900 to 700 K, at no pressure. r²SCAN relaxed the cells to zero pressure, though a cube keeps a shear stress of about 1 GPa, and aged them: it put a vacancy (neutral, and +2) or a proton at each O, or a hydride beside each metal atom, relaxed, undid that and relaxed again, and kept any form that was over 0.04 eV lower with no O–O or metal–metal bond. A wider search can still find lower ones. A sputtered or ALD film isn't made so, and its structure may differ.", "known_errors": "An initial-state shift can have the wrong sign beside a defect: in our first 450 or so defects, r²SCAN's hole added 0.4 to 1.0 eV at a hydroxyl, and took 0.3 to 1.0 eV from a metal with trapped electrons, 0.2 ± 0.1 from a hydride's metal and 0.1 ± 0.2 from an O beside a vacancy. Beside a charged defect that was alone, with no free carriers, the shifts would be roughly 0.2 eV higher for each positive charge and lower for each negative one, which can be 100% of them, and that isn't added. The few drawn atoms leave the zero of the shifts with a hole unsure by about 0.04 eV, or 8% of a shift of 0.5 eV. In five defects' cells, a cutoff of 600 eV or four k-points moved r²SCAN's shifts by at most 0.01 eV, or 2% of their mean size. Between gases, such shifts were within about 5% of those of PySCF with all electrons, though each metal had only two or three gases. No larger cell was tried, and no second code has repeated a film.", "lab_check": "Against hydroxyls' measured O 1s shifts in eight crystalline hydroxides and oxyhydroxides, r²SCAN's were 14% (0.16 eV) off on average, mostly too small, which passes our bar of 25%. LAK's and HSE06's were 12% off. In amorphous InGaZnO₄, ZnGa₂O₄ and ZnAl₂O₄, seven separations of O 1s from a metal's line, less the same in that metal's own oxide, were 92% (0.23 eV) off in r²SCAN, which misses that bar, though the sources themselves scatter by 0.1 to 0.3 eV. The shifts of metal–metal bonds in GaSe and InSe had the right sign and were 33% too small, but are too few for a test. No shift at a vacancy or a hydride was checked.", "series": "XPS shifts: pairs of H in oxygen vacancies in amorphous In–Ga–Zn oxide (In:Ga:Zn = 3:2:1)", "cell": {"name": "cell 6, site 150", "atoms_with_no_defect": "In36 Ga24 Zn12 O102", "side_Å": 13.09, "film's_density_g/cm³": 6.15}, "charge": "0", "hydrogen_is": "two H on metals", "metals_about_the_vacant_site_in_the_perfect_film": "InGaZn", "atoms_within_4_Å_of_the_defect_or_described_below,_by_their_numbers_in_this_cell,_xyz_in_Å": "the vacant site: 0.61 -0.54 -0.23; H 173: 0.00 0.00 0.00; H 174: 1.40 -0.94 -1.75; Zn 64: 2.14 -1.65 -0.62; Ga 59: -0.08 0.40 -1.56; In 5: 1.32 0.84 1.36; O 128: 1.05 1.24 -2.79; O 86: 2.73 -0.69 1.03; O 171: -2.35 0.24 0.81; O 94: 1.29 2.18 -0.18; O 106: -0.97 -2.60 -0.17; O 153: -1.14 -0.90 -2.40; O 115: -0.09 0.03 2.74; O 137: 2.57 -1.54 -4.15; O 162: -1.33 1.89 -1.51; O 141: 0.65 -3.38 -2.85; Ga 44: -2.24 -1.59 0.72; O 93: 4.16 -1.66 -1.15; Ga 49: 4.00 -1.89 -2.99; Ga 47: -1.69 0.99 2.39; Ga 46: -1.04 -2.74 -2.41; In 29: 2.11 0.60 -4.43; O 124: 2.23 -3.51 -0.07; In 11: -0.50 3.26 -0.01; O 88: 3.83 0.84 -3.10; In 7: 2.73 2.15 -1.73; O 165: -0.77 2.55 2.07; Ga 38: 1.61 -3.11 -4.38; O 117: 0.72 -2.86 2.63; In 19: 0.18 -4.00 1.00; Zn 66: 2.55 -2.24 2.43; O 168: 3.72 -3.76 -2.82; In 35: -3.38 1.80 -0.32; In 25: 1.79 -4.77 -1.75; O 105: -2.10 -1.91 2.65; Ga 45: -0.42 -1.71 3.48; In 34: 4.75 -0.04 0.03", "atoms": [{"line": "O 1s of atom 86", "is": "the most changed O within 4 Å", "neighbours_(and_how_many_O_each_metal_has)": "Zn at 2.00 Å (3 O), Zn at 2.10 Å (4 O), In at 2.10 Å (4 O), In at 2.35 Å (5 O)", "from_the_defect_Å": 2.47, "in_the_perfect_film": "Zn at 2.06 Å (4 O), Zn at 2.12 Å (4 O), In at 2.13 Å (5 O), In at 2.28 Å (5 O), In at 2.51 Å (6 O)", "moved_from_there_Å": 0.33, "initial-state_shift_in_r²SCAN_eV": 0.29, "of_which_the_change_from_the_perfect_film_eV": 0.39, "shift_with_the_hole_eV": {"r²SCAN": 0.12, "LAK": 0.12, "HSE06": 0.11}}, {"line": "Ga 2p of atom 59", "is": "the nearest metal to an H on metal", "neighbours": "O at 1.87, 1.87 and 1.95 Å; H at 1.61 and 2.00 Å; nearest metal Zn at 3.17 Å", "from_the_defect_Å": 1.61, "in_the_perfect_film": "O at 1.82, 1.85, 1.86 and 1.88 Å; nearest metal Zn at 3.25 Å", "moved_from_there_Å": 0.07, "initial-state_shift_in_r²SCAN_eV": 0.14, "of_which_the_change_from_the_perfect_film_eV": 0.29, "shift_with_the_hole_eV": {"r²SCAN": -0.14, "LAK": -0.13, "HSE06": -0.14}}, {"line": "Zn 2p of atom 64", "is": "the nearest metal to an H on metal", "neighbours": "O at 1.94, 2.00 and 2.09 Å; H at 1.53 Å; nearest metal Ga at 3.02 Å", "from_the_defect_Å": 1.53, "in_the_perfect_film": "O at 1.88, 1.93, 1.98 and 2.12 Å; nearest metal In at 3.05 Å", "moved_from_there_Å": 0.19, "initial-state_shift_in_r²SCAN_eV": 0.66, "of_which_the_change_from_the_perfect_film_eV": 0.34, "shift_with_the_hole_eV": {"r²SCAN": 0.15, "LAK": 0.14, "HSE06": 0.11}}], "other_atoms_within_4_Å": {"columns": "the atom (and its neighbours), its distance from the defect in Å, its initial-state shift in r²SCAN, and the change in that from the perfect film, in eV", "rows": ["In 5 (4 O and 1 H, was 5 O) 2.07 0.23 0.39", "O 128 (In2Ga) 2.44 -0.07 -0.04", "O 171 (InGa2) 2.49 0.17 -0.12", "O 94 (In3) 2.54 -0.21 0.12", "O 106 (InGa2, was In2Ga2) 2.60 -0.12 -0.11", "O 153 (InGa2) 2.62 0.24 0.04", "O 115 (In2Ga2) 2.74 0.44 0.07", "O 137 (InGa2) 2.74 0.34 -0.07", "O 162 (In3Ga) 2.76 0.11 -0.14", "O 141 (InGa2) 2.78 0.28 -0.24", "Ga 44 (4 O) 2.84 0.18 -0.10", "O 93 (In2GaZn, was InGaZn) 2.92 0.55 0.15", "Ga 49 (4 O) 3.03 0.25 0.29", "Ga 47 (4 O) 3.09 0.24 0.07", "Ga 46 (5 O) 3.10 0.06 -0.01", "In 29 (5 O) 3.17 0.35 0.11", "O 124 (In3Zn) 3.18 0.31 -0.08", "In 11 (6 O) 3.30 0.10 0.07", "O 88 (In2Ga) 3.30 0.09 0.22", "In 7 (5 O) 3.36 0.09 0.01", "O 165 (In2Ga) 3.37 0.19 0.17", "Ga 38 (4 O) 3.42 0.11 -0.24", "O 117 (InGaZn) 3.69 0.23 -0.16", "In 19 (6 O) 3.70 -0.06 -0.21", "Zn 66 (4 O) 3.70 0.29 0.07", "O 168 (In2Ga) 3.81 0.16 0.10", "In 35 (6 O) 3.84 -0.01 -0.03", "In 25 (6 O) 3.85 0.15 -0.14", "O 105 (Ga3) 3.88 0.65 -0.03", "Ga 45 (4 O) 3.90 0.35 -0.04", "In 34 (5 O) 3.91 0.35 0.23"]}, "initial-state_shifts_in_r²SCAN_of_the_cell's_101_O": {"mean_change_from_the_perfect_film_of_the_17_within_4_Å_eV": 0.02, "greatest_eV": {"here": 0.79, "at_the_same_sites_in_the_perfect_film": 0.77}, "number_over_+0.8_eV": {"here": 0, "at_the_same_sites_in_the_perfect_film": 0}}, "mean_seconds_for_one_hole_on_16_vCPUs,_with_the_last_two_starting_from_r²SCAN's_orbitals": {"the start in PBEsol": 336, "r²SCAN": 428, "LAK": 649, "HSE06": 3474}, "run_times": ["r²SCAN ground state, with core levels and field gradients, in VASP, 2 runs (174 to 175 atoms): 574 to 901 s each on 16 vCPUs (AMD EPYC, Intel Xeon).", "single points with a core hole in r²SCAN, then LAK, then HSE06, in VASP, 3 runs (175 atoms): 3,707 to 6,864 s each on 16 vCPUs (AMD EPYC, Intel Xeon).", "LAK ground state, with core levels and field gradients, in VASP (175 atoms): 1,407 s on 16 vCPUs (AMD EPYC).", "HSE06 ground state, with core levels and field gradients, in VASP (175 atoms): 4,989 s on 16 vCPUs (Intel Xeon)."]}